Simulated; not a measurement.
{"formula": "RbZn4P3", "space_group": "P4/mmm", "property": "dielectric response", "method": {"name": "r²SCAN perturbation theory, at 0 K", "program": "dft", "known_error": "In our tests against measurements, in r²SCAN, electronic permittivities of main-group and closed-shell compounds were typically 4% too high (65 crystals), and static ones from 20 to 40 were 16% off (20, mostly measured at room temperature)."}, "notes": ["In our tests on crystals that have gaps under 1.5 eV and no Pb or Bi, the electronic permittivity was up to 40% off.", "The indices and the reflectance, at normal incidence, hold well below the gap and above the vibrations, and the polarisability is by Clausius and Mossotti's relation. A single permittivity is a mean over directions, and the single index and the reflectance follow from the mean electronic permittivity. The principal indices are listed lowest first, and the birefringence is their spread.", "Tensors have x along a and y in the plane of a and b, and a Born tensor is that of the atom at its site's listed position, with a row for each direction of the field. An element's sites are numbered in the structure's order.", "The listed frequencies are harmonic, at Γ and transverse, with each degenerate set given once. Stability away from Γ wasn't calculated."], "caution": "Some of these results are doubtful; see the notes after them.", "values": {"static_permittivity": 21.3, "electronic_permittivity": 8.5, "ionic_permittivity": 12.8, "refractive_index": 2.92, "principal_refractive_indices": [2.5, 3.103, 3.103], "birefringence": 0.603, "reflectance_below_the_gap": 0.239, "electronic_polarisability_Å3_per_formula_unit": 28.1, "static_permittivity_tensor": [[26.0, 0, 0], [0, 26.0, 0], [0, 0, 11.8]], "electronic_permittivity_tensor": [[9.63, 0, 0], [0, 9.63, 0], [0, 0, 6.25]], "born_charges_e": [{"site": "Rb", "mean": 1.55, "tensor": [[1.19, 0, 0], [0, 1.19, 0], [0, 0, 2.29]]}, {"site": "Zn", "mean": 1.74, "tensor": [[2.15, 0, 0], [0, 2.31, 0], [0, 0, 0.77]]}, {"site": "P1", "mean": -3.49, "tensor": [[-4.25, 0, 0], [0, -4.25, 0], [0, 0, -1.97]]}, {"site": "P2", "mean": -2.51, "tensor": [[-2.92, 0, 0], [0, -2.92, 0], [0, 0, -1.69]]}], "infrared_active_frequencies_cm-1": [55, 80, 89, 146, 277, 291, 310], "permittivity_that_each_adds": [0.38, 1.48, 0.26, 9.11, 1.19, 0.37, 0.0], "other_optical_frequencies_cm-1": [66, 97, 127, 130, 131, 279, 320], "highest_polar_longitudinal_frequency_cm-1": 317}, "structure": {"cell": {"a": 4.033, "c": 10.14}, "sites": [["Rb", "1a", 0, 0, 0], ["Zn", "4i", 0, 0.5, 0.3444], ["P", "1b", 0, 0, 0.5], ["P", "2h", 0.5, 0.5, 0.2175]], "relaxed_in": "r²SCAN", "starting_structure": "a measured one from the Crystallography Open Database"}, "ground_state": {"method": "r²SCAN", "program": "dft", "energy_above_hull_meV_per_atom": 0, "magnetic_order": "none"}, "notes_on_the_results": {"notes": ["The k-mesh may be coarse for the vibrations. It wasn't refined further, since a small error in their forces would change the static permittivity by under 4%.", "The least direct gap is only 0.48 eV in r²SCAN, whose gaps are usually too narrow, so the electronic permittivity and the figures that grow with it may be too large. In our tests r²SCAN's ε∞ was 7% above measurement in GaAs, but 29% in Cu₂O, whose band edge has d states.", "Of the 12.8 that the ions add to the mean permittivity, 9.11 comes from the vibration at 146 cm⁻¹ (kinetic energy 79% P and 21% Zn), 1.48 from that at 80 cm⁻¹ (80% Rb and 12% Zn) and 1.19 from that at 277 cm⁻¹ (66% P and 34% Zn). The lowest vibration that adds 0.1 or more is at 55 cm⁻¹ (76% Rb and 20% Zn), and adds 0.38. The polar vibrations' mean frequency, weighted by what each adds and taken over inverse squares, is 124 cm⁻¹.", "The lowest optical vibration's kinetic energy is 76% Rb and 20% Zn, and the highest one's 79% P and 21% Zn.", "The structure's symmetry forbids piezoelectricity.", "The remaining notes are on the crystal's structure and ground state.", "Learned potentials relaxed some other structures of this formula and put them higher, and DFT didn't calculate them, so one may still be lower.", "In r²SCAN, a gap as narrow as this crystal's is often half the real one, or less."]}, "run_times": {"this_property": ["r²SCAN DFPT Γ-point phonons, permittivity and Born charges with their ground state (8 atoms, 256 k-points, further k-points of its own for the field's response): 58 s on 16 vCPUs (AMD EPYC)."]}}